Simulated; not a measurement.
{"formula": "GdPdBi", "space_group": "F-43m", "property": "the elastic constants, and the bulk, shear and Young's moduli", "method": {"name": "small strains, starting from the crystal as relaxed in revPBE+D3", "program": "our DFT code", "run_in": "revPBE+D3", "as_run": ["Our DFT code strained the relaxed crystal, in revPBE+D3."], "in_general": "The cell is strained slightly along each independent direction, its atoms are relaxed, and the elastic constants are read from the stresses, in the ground state's own method and magnetic order. The moduli are Hill's means for a dense polycrystal at 0 K. They say how a perfect crystal gives at first, and nothing of when it yields or breaks. Our DFT code, VASP or ABINIT gives the forces and stresses, and our own scripts fit the constants to them. Outside our DFT code they also relax the atoms, and they correct VASP's stress for its cutoff."}, "notes": ["Our DFT code strained the relaxed crystal, in revPBE+D3."], "values": {"bulk_modulus_in_GPa": 87, "shear_modulus_in_GPa": 41, "Young's_modulus_in_GPa": 106}, "structure": {"cell": {"a": 6.642}, "sites": [["Gd", "4a", 0, 0, 0], ["Pd", "4c", 0.25, 0.25, 0.25], ["Bi", "4b", 0.5, 0.5, 0.5]], "relaxed_in": "revPBE+D3", "starting_structure": "a calculated one from the Materials Project"}, "notes_on_the_results": {"notes": ["Elastic constants in GPa (atoms relaxed under strains of about 1%, averaged over magnetic domains): C₁₁ = 142, C₁₂ = 58.9, C₄₄ = 40.3.", "A polycrystal, by Hill's mean: bulk modulus 86.7 GPa, shear modulus 40.9 GPa, Young's modulus 106 GPa, Poisson's ratio 0.30."]}, "run_times": {"this_calculation": ["Our DFT code, revPBE+D3 relaxation in a fixed cell for the elastic constants, 5 runs (6 atoms, 15×15×15 k-mesh, spin-polarised): from 46 s (1 step) to 5.3 min (4 steps) on 16 vCPUs, summing to 17 min."]}}